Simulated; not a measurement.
{"formula": "Ca3TeO6", "space_group": "P2_1/c", "property": "point defect", "of": {"defect": "interstitial H"}, "method": {"name": "DD-RSH-CAM supercell at one k-point, with the atoms held where r²SCAN left them after a search in PBEsol, and corrected for its size", "program": "VASP 6.6.1, with our DFT code for the band gap and the permittivities, and pydefect 0.10.1 for the correction", "known_error": "This sort of defect wasn't checked systematically, but donors' levels deeper than 0.1 eV were 0.4 eV from measured ones on average, and anion vacancies' 0.2 eV."}, "notes": ["Charges from +1 to −1 were calculated, in a supercell of 80 atoms whose images lie 11.1 Å apart. There, at one mean-value k-point, away from Γ, VASP relaxed eleven defect structures with PBEsol, and then, with r²SCAN, the best at each charge that the defect held. A relaxation stops, often at its first step in the second functional, once it is predicted to gain under 4 meV more in the first or 8 meV in the second, and that gain is counted. One that runs out of steps may have up to 50 meV left. The size correction (after Kumagai and Oba) uses a static permittivity of 11.5 to 17.8 by axis.", "VASP then ran DD-RSH-CAM on four of the defect's structures and on the perfect cell, with the atoms held. Those are the states that were stable in r²SCAN or might become so, and the hybrid hasn't tested any other charge. The valence-band top is the perfect cell's highest level, moved by r²SCAN's step from its k-point to the true top, and the gap of 7.3 eV is DD-RSH-CAM's by our DFT code. These values leave out spin–orbit coupling, which hardly changes the ground state's gap. DD-RSH-CAM's share of exact exchange falls from 100% at short range to 29% at long range, which is the inverse of the crystal's electronic permittivity, and is half way between at 0.3 Å.", "Only its likeliest places were calculated, so a lower one may have been missed. Only the nearest neighbours are listed, so longer bonds may be left out.", "In our tests on nine oxides of Zn, Cd or main-group metals, DD-RSH-CAM's gap was always wider than the measured one, by 0.7 eV on average. So this gap may be too wide, and levels may lie nearer one edge or both than is given.", "The remaining notes are on the crystal's structure and ground state.", "The gap in r²SCAN is typically 20 to 30% too narrow, by our tests."], "caution": "Some of these results are doubtful; see the notes after them.", "structure": {"cell": {"a": 5.566, "b": 5.812, "c": 9.742, "beta": 124.55}, "sites": [["Ca", "2a", 0, 0, 0], ["Ca", "4e", 0.2288, 0.0549, 0.745], ["Te", "2d", 0.5, 0, 0.5], ["O", "4e", 0.1689, 0.1784, 0.4505], ["O", "4e", 0.26, 0.7258, 0.43], ["O", "4e", 0.3885, 0.0542, 0.2752]], "relaxed_in": "r²SCAN", "starting_structure": "a calculated one from the Materials Project"}, "values": {"host_band_gap_eV": 7.28, "stable_charges": [1, -1], "transition_levels": [{"charges": "+1/-1", "above_valence_band_eV": 5.39, "below_conduction_band_eV": 1.89}]}, "ground_state": {"method": "r²SCAN", "program": "our DFT code", "energy_above_hull_meV_per_atom": 0, "magnetic_order": "none"}, "notes_on_the_results": {"notes": ["As the Fermi level rises through the gap, the defect's charge goes from +1 to −1. (+1/−1) lies 5.39 eV above the valence-band top and 1.89 eV below the conduction-band bottom. It takes more than one electron at once (negative U), and there the charge 0 lies 0.38 eV higher.", "Counting from the valence-band top, the study from r²SCAN's energies, in HSE06's gap of 5.5 eV, has (+1/−1) at 4.01 eV. That puts (+1/−1) 1.45 eV below HSE06's conduction-band bottom.", "At a charge of +1, it has 1 O at 1.02 Å. At a charge of −1, it has 1 O at 0.97 Å.", "At a charge of −1, DD-RSH-CAM leaves a force of 1.2 eV/Å, net of any in the perfect cell, on an atom, so that state might gain up to some tenths of an eV by relaxing.", "In r²SCAN the lowest state at a charge of −1 came from the proton's own structure, and lies 0.86 eV below the best from the other starting structures. From +1 to that state the H stays bonded to O, and one Te–O bond lengthens from 2.08 to 2.67 Å.", "Another form of this crystal is 2 meV per atom lower, so this one may be unstable to a distortion that this supercell can't hold."]}, "run_times": {"this_property": ["Our DFT code, r²SCAN DFPT permittivity and Born charges with their ground state (20 atoms, 36 k-points, further k-points of its own for the field's response): 10 s on 16 vCPUs (AMD EPYC).", "Our DFT code, RPA@r²SCAN dielectric matrix at one q-point with its ground state (20 atoms, 2 k-points, 1,083 empty bands, 150 eV screening cutoff): 22 s on 16 vCPUs (AMD EPYC).", "Our DFT code, DD-RSH-CAM single point (20 atoms, 24 k-points): 63 s on 16 vCPUs (AMD EPYC).", "Our DFT code, DD-RSH-CAM's screened stand-in single point with band energies (20 atoms, 24 k-points, bands at 5 k-points): 2.1 min on 16 vCPUs (AMD EPYC).", "Our DFT code, r²SCAN single point (20 atoms, 36 k-points): 16 s on 4 vCPUs (AMD EPYC).", "Our DFT code, HSE06 single point with band energies (20 atoms, 24 k-points, bands at 5 k-points): 96 s on 16 vCPUs (AMD EPYC).", "Our DFT code, r²SCAN single point with band energies (20 atoms, 72 k-points, bands at 4 k-points): 18 s on 4 vCPUs (AMD EPYC).", "Our DFT code, r²SCAN DFPT Γ-point phonons, permittivity and Born charges with their ground state (20 atoms, 36 k-points, further k-points of its own for the field's response): 42 s on 16 vCPUs (AMD EPYC).", "pydefect, finite-size charge corrections, 15 runs: 2 to 3 s each on 4 vCPUs, summing to 38 s.", "Its runs, timed or not, include those on the perfect crystal, and the semilocal search for the defect's structures."]}}